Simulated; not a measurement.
{"formula": "AgMoF6", "space_group": "P-1", "property": "effective masses", "method": {"name": "r²SCAN+U without spin–orbit coupling or phonons, as the bare bands' conductivity masses, averaged over each edge's carriers at 300 K", "program": "The DFT code and BoltzTraP2 26.3.1"}, "notes": ["A carrier's mass is the harmonic mean over directions.", "The distance to the next band is the least at one k-point, among the states within 0.1 eV of the edge.", "A density-of-states mass is that of one band with both spins which would hold as many carriers.", "The moments are held in their order, which a real crystal may have lost at 300 K. Another order, even of nearly the same energy, can halve or double a heavy mass.", "These masses can depend strongly on the U, and with the same U two codes differed by a quarter in one of our tests. Real carriers in such a crystal may hop as small polarons, which are left out.", "Coordinates of k are in the reciprocal axes of the conventional cell.", "The remaining notes are on the crystal's structure and ground state.", "The gap in r²SCAN+U may be too narrow, but a U on Mo or W can also open a gap in a crystal that is really a metal.", "r²SCAN+U can choose the wrong magnetic order, or give one to a crystal that really has none.", "A U can give moments to a compound with one d electron that really has none, as it does the metal SrVO₃, and VO₂, whose ions really pair.", "With a U, an order of the d orbitals can distort a crystal far more than it really does."], "caution": "Some of these results are doubtful; see the notes after them.", "values": {"electron_mass_mₑ": 9.7, "electron_masses_by_direction_mₑ": {"at 5° from b": 5.4, "at 24° from [1−11]": 12, "at 10° from the normal to the bc plane": 26}, "electron_density_of_states_mass_mₑ": 5.3, "effective_density_of_conduction_states_at_300_K_per_cm3": 3e+20, "conduction_bottom_at": "zone-boundary point k = (0.5, 0.5, 0.5)", "distance_to_the_next_conduction_band_of_its_spin_eV": 0.03, "distance_to_the_conduction_bottom_of_the_other_spin_eV": 0.59, "hole_mass_mₑ": 3.0, "hole_masses_by_direction_mₑ": {"at 12° from [1−11]": 1.7, "at 21° from [11−1]": 3.1, "at 7° from [1−1−1]": 14}, "hole_density_of_states_mass_mₑ": 2.4, "effective_density_of_valence_states_at_300_K_per_cm3": 9.2e+19, "valence_top_at": "Γ", "distance_to_the_next_valence_band_of_its_spin_eV": 0.6, "distance_to_the_valence_top_of_the_other_spin_eV": 0.49}, "structure": {"cell": {"a": 5.11, "b": 5.252, "c": 6.049, "alpha": 64.77, "beta": 65.17, "gamma": 61.33}, "sites": [["Ag", "1a", 0, 0, 0], ["Mo", "1h", 0.5, 0.5, 0.5], ["F", "2i", 0.1225, 0.448, 0.7114], ["F", "2i", 0.287, 0.8678, 0.2821], ["F", "2i", 0.4367, 0.7166, 0.709]], "relaxed_in": "r²SCAN+U (U = 2.7 eV on Mo)", "starting_structure": "a calculated one from the Open Quantum Materials Database"}, "ground_state": {"method": "r²SCAN+U", "program": "dft", "energy_above_hull_meV_per_atom": 0, "magnetic_order": "ferromagnetic", "kind_of_order_is_decided_in_this_method": false}, "notes_on_the_results": {"notes": ["The gap of these bands, 1.12 eV, is well under HSE06's, 1.89, so their edges may be other states than the real ones, or have other shapes.", "The remaining notes are on the crystal's structure and ground state.", "The crystal's relaxation began in space group R-3 with 8 atoms in the primitive cell, and didn't keep that symmetry.", "The magnetic order is undecided, since the lowest states are too close to rank with confidence.", "The gap depends on the order: in r²SCAN+U and on the same k-points, another state, with opposed spins and no net moment, has a gap that is 0.25 eV wider."], "on_the_method": {"known_error": "We have no test on magnets or on bands as narrow as its electrons' and holes', whose masses depend strongly on the functional and the U, and whose real carriers often hop as small polarons."}}, "run_times": {"this_property": ["r²SCAN+U single point with band energies, 4 runs (8 atoms, 288 k-points, spin-polarised): from 16 s (bands at 226 k-points) to 35 s (bands at 320 k-points) on 16 vCPUs (AMD EPYC), summing to 88 s.", "BoltzTraP2, band interpolation and Boltzmann transport (8 atoms, 4 bands, 489 irreducible k-points): 8 s on 4 vCPUs (AMD EPYC).", "Together these used 24 vCPU-minutes."]}}